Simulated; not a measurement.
{"formula": "AgZnRhF6", "space_group": "P-31c", "property": "band gap under pressure", "method": {"name": "r²SCAN, from cells of slightly less and more volume with the shape and atoms relaxed, at 0 K", "program": "dft", "known_error": "In our tests of r²SCAN on nine mostly stiff crystals without moments, the gap's dE/d ln V was on average 1.0 eV from the measured one and its dE/dP 7 meV per GPa, though a soft crystal's error per GPa can be many times that."}, "notes": ["The remaining notes are on the crystal's structure and ground state.", "r²SCAN puts Cu's and Ag's filled d levels too high, so such a compound's gap is typically 1 to 2 eV too narrow, and can close."], "structure": {"cell": {"a": 5.325, "c": 10.291}, "sites": [["Ag", "2b", 0, 0, 0], ["Zn", "2c", "1/3", "2/3", 0.25], ["Rh", "2d", "2/3", "1/3", 0.25], ["F", "12i", 0.0075, 0.363, 0.6463]], "relaxed_in": "r²SCAN", "starting_structure": "a calculated one from the Alexandria database"}, "values": {"gap_slope_with_pressure_meV_per_GPa": -64.4, "gap_slope_with_log_volume_eV": 3.26, "least_direct_gap_slope_with_log_volume_eV": 3.15, "hydrostatic_bulk_modulus_GPa": 50.6}, "ground_state": {"method": "r²SCAN", "program": "dft", "energy_above_hull_meV_per_atom": 19, "band_gap_eV": 2.22, "magnetic_order": "none"}, "notes_on_the_results": {"notes": ["With 2% less and more volume (steps of 0.02 in ln V), and the shape and atoms relaxed, the pressure changes by +1.06 and −0.97 GPa, which is a bulk modulus of 50.6 GPa. Each 1% of volume changes a by 0.07% and c by 0.85%.", "The r²SCAN gap changes by −67 meV when squeezed and by +64 meV when stretched, so dE/d ln V is 3.26 eV and dE/dP is −64.4 meV per GPa.", "The least direct gap changes by −65 meV when squeezed and by +60 meV when stretched, so its dE/d ln V is 3.15 eV and its dE/dP is −62.2 meV per GPa."]}, "run_times": {"this_property": ["r²SCAN relaxation in a fixed cell, 5 runs (18 atoms, 196 k-points): from 11 s (1 step) to 16 s (4 steps) on 16 vCPUs (AMD EPYC), summing to 67 s.", "r²SCAN single point with band energies, 3 runs (18 atoms, 48 k-points, bands at 33 k-points): 11 to 15 s each on 4 vCPUs (AMD EPYC), summing to 41 s.", "Together these used 21 vCPU-minutes."]}}